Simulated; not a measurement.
{"material": "amorphous SiO₂/largely crystalline HfO₂ with an oxide layer of 75% Sn and 25% Al", "family": "dipole layers between amorphous silica and largely crystalline hafnia", "design": {"dopant": "Sn", "codopant": "Al", "share": 25}, "added_cations_1e14_per_cm2": {"Al": 1.81, "Sn": 5.44}, "method": "Learned potentials made this structure. NEP89 quenched the two films, and PET-MAD relaxed them, and then, with every mass set to 25 u, melted the middle of the stack at 5000 K, held it at 3200 K for 4.5 ps, cooled it to 1400 K in 9 ps and then to 100 K, and relaxed it. r²SCAN at 500 eV (PAW, Γ point, dipole correction) then relaxed it for up to 12 steps, towards 0.12 eV/Å. Atoms tagged 0 stayed where the potentials put them, and those tagged 2 moved as one body. The undoped stacks' and crystalline oxides' values were calculated beforehand in the DFT code, with the same PAW files. A threshold shift is the vacuum step of a blank, which is the same stack with a layer of HfO₂, less this stack's.", "check_against_measurements": "This method missed its check: for six elements, differences between mean shifts were 0.32 V off, where 0.25 was allowed and predicting no change gives 0.44. That supports a large change's direction, and not its size. The other quantities are unchecked. Measured with Al alone, in other stacks: +40 mV for each 10¹⁴/cm² (Suarez-Segovia et al., IEEE Electron Device Letters), and +0.12 V for 0.56 nm of its oxide (Zheng et al., IEEE Transactions on Electron Devices, 2022). No measured shift was compared for Sn.", "limits": "There is no silicon channel, gate metal or fixed charge, and the layer was put at the interface by hand. The potentials have no explicit long-range electrostatics. PET-MAD's energies favour large dipoles more than r²SCAN's do, so it probably exaggerates differences between layers. The slab's free faces can set its gap. The melt's height is fixed by an assumed volume for each oxide, which the added thickness mostly repeats.", "note": "This is one small glass. Its step scatters from glass to glass by 0.6 to 1.2 V, depending on the layer, so only the mean of many is a prediction. A state's shares are as the DFT code divides it among the atoms, and another division would give other shares.", "zero_of_the_shifts": "The blank only adds HfO₂ to HfO₂, which should shift nothing, yet its vacuum step lies 0.26 ± 0.05 V from that of the stack with no layer, for an unknown cause. So the zero of these shifts is unsure by about that much, and those from the blank were mostly more negative than the measured ones.", "threshold_shift_of_all_cells_V": {"mean": 0.015, "standard_error": 0.067, "cells": 117, "mean_from_the_stack_with_no_layer": 0.282}, "r2SCAN": {"vacuum_step_hafnia_less_silica_eV": -1.37, "slab_gap_eV": 2.792, "highest_filled_state_shares": {"O": 0.95, "Si": 0.02, "Hf": 0.01, "Al": 0.01, "Sn": 0.02}, "lowest_empty_state_shares": {"O": 0.58, "Si": 0.02, "Hf": 0.08, "Al": 0.01, "Sn": 0.31}, "threshold_shift_V": -0.274, "largest_force_left_eV_per_angstrom": 0.077, "dopants": {"Al": {"effective_coordination_number": 4.34, "oxygen_bond_angstrom": 1.8, "share_of_its_oxygens_on_Si": 0.33, "share_of_its_oxygens_on_Hf": 0.22}, "Sn": {"effective_coordination_number": 5.07, "oxygen_bond_angstrom": 2.035, "share_of_its_oxygens_on_Si": 0.33, "share_of_its_oxygens_on_Hf": 0.46}}, "Si_O_Si_bridges": 42, "oxygens_on_one_Si": 11, "O_O_bonds": 0}, "structure_from_the_learned_potentials": {"cell_angstrom": [10.5, 10.5, 29.0], "elements": "O Si Si O O Si Si O O Si O O Si O O O O O Si O O O O O O O O O Si O O Si O O O Si Si O O O Si O O O Si O O Si O O Si Si Si O Si O O O O Si O O Si Si Si O Si Si O O O O O O Hf O Hf Hf O O O O Hf Hf O Hf O O O O O O Hf Hf O O Hf Hf O O Hf O O Hf Hf O O O O Hf Hf O O Hf O O Hf O O O O O Hf O O Hf O Hf O Hf O O O O Hf O O O Hf O O O O Hf O O Al Sn O Al O O O O O O Sn Sn Sn Sn O O O O Sn O O", "tags": "01110100000101101000111101010101000000001111011110100011100101011101100111221122212122111222121122112212222111121121112212121211122222121122112111111111111111111111111", "positions_angstrom": [[0.079, 10.281, 7.652], [8.776, 1.988, 11.039], [7.033, 5.673, 10.741], [1.782, 1.111, 10.385], [1.404, 2.57, 7.448], [6.9, 3.257, 9.106], [5.028, 10.358, 7.016], [2.867, 2.865, 5.338], [10.083, 4.404, 7.672], [9.795, 4.608, 6.06], [2.537, 8.238, 8.42], [8.338, 2.815, 9.734], [1.362, 2.436, 5.826], [8.879, 8.864, 11.735], [4.492, 0.35, 10.954], [9.0, 10.304, 5.493], [7.896, 6.941, 10.224], [5.268, 10.115, 8.595], [1.043, 3.939, 8.248], [8.203, 4.44, 5.709], [8.669, 9.164, 9.121], [5.67, 6.235, 11.434], [0.309, 0.319, 12.41], [0.745, 9.266, 10.008], [4.459, 1.349, 6.713], [9.513, 8.822, 14.385], [0.972, 0.906, 5.436], [4.25, 8.23, 10.377], [0.024, 10.211, 6.014], [0.688, 5.345, 12.363], [4.045, 9.175, 6.483], [4.736, 1.962, 11.025], [6.815, 3.069, 7.492], [0.403, 8.743, 5.493], [2.076, 5.134, 7.853], [9.358, 0.05, 8.704], [3.682, 5.298, 8.075], [0.218, 3.483, 5.3], [10.279, 6.094, 5.61], [7.656, 1.917, 5.373], [4.226, 6.659, 10.838], [1.054, 7.957, 12.772], [7.844, 4.686, 11.71], [4.793, 2.342, 12.618], [0.621, 7.326, 6.233], [3.919, 5.62, 9.63], [7.842, 1.042, 11.901], [5.102, 9.594, 10.131], [6.56, 9.229, 10.675], [2.228, 7.192, 6.023], [0.552, 8.419, 14.268], [4.264, 2.882, 6.184], [7.805, 0.562, 6.238], [8.265, 0.832, 7.783], [0.657, 0.096, 10.881], [5.924, 2.322, 9.996], [6.651, 4.82, 9.403], [6.435, 10.212, 6.234], [4.238, 3.925, 7.441], [1.438, 6.67, 11.872], [4.31, 6.599, 7.321], [1.093, 6.823, 10.269], [3.308, 7.849, 7.031], [2.003, 2.672, 10.794], [1.101, 7.931, 9.103], [9.783, 0.853, 10.085], [7.058, 3.302, 5.921], [7.991, 8.532, 10.461], [3.062, 6.464, 11.943], [5.545, 3.432, 5.304], [0.199, 7.421, 7.818], [3.543, 2.891, 10.42], [7.897, 7.298, 16.49], [0.897, 7.216, 15.329], [4.28, 3.806, 22.175], [0.398, 3.809, 23.649], [5.617, 9.279, 19.322], [8.707, 7.331, 18.233], [5.695, 5.561, 21.692], [3.165, 5.556, 21.887], [2.839, 0.305, 23.697], [8.741, 6.256, 13.901], [6.943, 2.055, 23.275], [0.818, 5.507, 19.559], [8.417, 5.556, 21.887], [6.944, 9.055, 23.275], [1.436, 9.684, 14.789], [1.835, 3.692, 19.371], [4.788, 5.019, 17.676], [8.089, 7.305, 23.699], [5.648, 3.809, 23.647], [5.692, 2.059, 21.689], [1.556, 7.44, 17.132], [1.694, 9.054, 23.276], [4.395, 3.858, 20.102], [9.497, 2.12, 18.215], [1.694, 5.555, 23.277], [4.281, 7.306, 22.176], [6.179, 5.42, 14.978], [1.834, 1.94, 17.458], [1.694, 2.055, 23.275], [0.398, 0.309, 23.648], [3.69, 3.714, 15.47], [9.531, 3.806, 22.175], [9.53, 7.308, 22.175], [0.397, 7.311, 23.651], [0.443, 2.06, 21.691], [1.779, 7.334, 19.34], [4.462, 0.294, 20.043], [5.586, 5.457, 19.503], [2.273, 0.315, 16.119], [3.166, 9.055, 21.887], [9.81, 7.32, 20.106], [8.531, 4.052, 18.589], [8.089, 0.305, 23.698], [2.568, 9.102, 17.164], [8.431, 0.267, 18.455], [6.866, 0.767, 19.399], [2.839, 7.303, 23.699], [3.166, 2.058, 21.886], [4.921, 7.377, 19.806], [8.416, 9.057, 21.887], [5.931, 0.283, 15.747], [2.84, 3.805, 23.7], [9.749, 0.182, 19.996], [9.53, 0.307, 22.174], [6.353, 2.299, 15.138], [5.353, 2.11, 19.551], [7.626, 8.9, 18.92], [4.279, 0.307, 22.174], [5.647, 0.31, 23.648], [0.445, 5.561, 21.692], [8.416, 2.057, 21.885], [5.647, 7.309, 23.65], [0.774, 9.059, 19.687], [0.444, 9.059, 21.691], [1.584, 1.797, 14.689], [5.453, 9.756, 17.399], [6.944, 5.555, 23.276], [5.694, 9.059, 21.692], [7.455, 5.876, 18.938], [9.878, 3.88, 20.09], [8.09, 3.805, 23.699], [0.717, 1.957, 19.414], [3.988, 0.792, 15.18], [9.796, 3.498, 14.446], [0.269, 1.932, 13.426], [3.33, 2.427, 13.944], [4.707, 2.457, 17.647], [7.584, 6.374, 15.107], [10.374, 8.641, 17.852], [9.94, 5.597, 18.078], [1.087, 3.619, 9.838], [1.722, 0.268, 19.555], [7.782, 3.849, 16.69], [7.826, 0.747, 16.589], [2.965, 3.695, 17.557], [8.486, 10.063, 13.254], [8.403, 2.382, 15.44], [9.417, 4.758, 12.906], [6.84, 3.528, 19.448], [6.755, 9.898, 14.254], [9.36, 1.078, 14.305], [1.844, 2.76, 12.431], [5.655, 3.965, 16.14], [2.048, 5.498, 17.58], [9.818, 2.792, 11.983]]}, "structure_after_r2SCAN": {"cell_angstrom": [10.5, 10.5, 29.0], "elements": "O Si Si O O Si Si O O Si O O Si O O O O O Si O O O O O O O O O Si O O Si O O O Si Si O O O Si O O O Si O O Si O O Si Si Si O Si O O O O Si O O Si Si Si O Si Si O O O O O O Hf O Hf Hf O O O O Hf Hf O Hf O O O O O O Hf Hf O O Hf Hf O O Hf O O Hf Hf O O O O Hf Hf O O Hf O O Hf O O O O O Hf O O Hf O Hf O Hf O O O O Hf O O O Hf O O O O Hf O O Al Sn O Al O O O O O O Sn Sn Sn Sn O O O O Sn O O", "tags": "01110100000101101000111101010101000000001111011110100011100101011101100111221122212122111222121122112212222111121121112212121211122222121122112111111111111111111111111", "positions_angstrom": [[0.079, 10.281, 7.652], [8.885, 2.019, 11.005], [7.126, 5.659, 10.747], [1.862, 1.099, 10.272], [1.404, 2.57, 7.448], [6.983, 3.256, 9.09], [5.028, 10.358, 7.016], [2.867, 2.865, 5.338], [10.083, 4.404, 7.672], [9.795, 4.608, 6.06], [2.537, 8.238, 8.42], [8.436, 2.836, 9.695], [1.362, 2.436, 5.826], [8.953, 8.889, 11.726], [4.563, 0.343, 10.966], [9.0, 10.304, 5.493], [7.987, 6.936, 10.251], [5.268, 10.115, 8.595], [1.043, 3.939, 8.248], [8.203, 4.44, 5.709], [8.682, 9.166, 9.124], [5.756, 6.224, 11.414], [0.45, 0.338, 12.341], [0.755, 9.251, 9.978], [4.459, 1.349, 6.713], [9.693, 8.866, 14.368], [0.972, 0.906, 5.436], [4.318, 8.215, 10.334], [0.024, 10.211, 6.014], [0.886, 5.316, 12.33], [4.045, 9.175, 6.483], [4.842, 1.951, 10.964], [6.815, 3.069, 7.492], [0.403, 8.743, 5.493], [2.076, 5.134, 7.853], [9.358, 0.05, 8.704], [3.682, 5.298, 8.075], [0.218, 3.483, 5.3], [10.279, 6.094, 5.61], [7.656, 1.917, 5.373], [4.319, 6.652, 10.812], [1.163, 7.989, 12.686], [7.945, 4.665, 11.706], [4.949, 2.414, 12.524], [0.621, 7.326, 6.233], [3.965, 5.601, 9.626], [7.975, 1.081, 11.895], [5.156, 9.587, 10.125], [6.61, 9.218, 10.68], [2.228, 7.192, 6.023], [0.728, 8.447, 14.201], [4.264, 2.882, 6.184], [7.805, 0.562, 6.238], [8.265, 0.832, 7.783], [0.739, 0.104, 10.806], [6.041, 2.264, 9.945], [6.728, 4.81, 9.412], [6.435, 10.212, 6.234], [4.238, 3.925, 7.441], [1.563, 6.674, 11.841], [4.31, 6.599, 7.321], [1.165, 6.806, 10.251], [3.308, 7.849, 7.031], [2.115, 2.648, 10.708], [1.112, 7.915, 9.094], [9.849, 0.861, 10.053], [7.058, 3.302, 5.921], [8.045, 8.53, 10.479], [3.179, 6.493, 11.937], [5.545, 3.432, 5.304], [0.199, 7.421, 7.818], [3.65, 2.851, 10.315], [8.25, 7.335, 16.351], [1.139, 7.224, 15.206], [4.8, 3.878, 21.976], [0.918, 3.881, 23.45], [6.101, 9.332, 19.188], [9.169, 7.395, 18.029], [6.215, 5.633, 21.493], [3.685, 5.628, 21.688], [3.36, 0.376, 23.498], [9.021, 6.343, 13.71], [7.463, 2.127, 23.076], [1.29, 5.562, 19.358], [8.937, 5.628, 21.688], [7.464, 9.126, 23.076], [1.627, 9.716, 14.692], [2.312, 3.743, 19.207], [5.225, 5.065, 17.505], [8.609, 7.376, 23.5], [6.168, 3.881, 23.448], [6.212, 2.131, 21.49], [2.003, 7.453, 16.921], [2.214, 9.125, 23.078], [4.887, 3.909, 19.903], [9.945, 2.191, 17.964], [2.214, 5.627, 23.078], [4.801, 7.378, 21.977], [6.465, 5.587, 14.787], [2.261, 2.018, 17.294], [2.214, 2.127, 23.076], [0.918, 0.38, 23.449], [4.029, 3.78, 15.32], [10.051, 3.878, 21.976], [10.05, 7.379, 21.976], [0.918, 7.382, 23.452], [0.963, 2.132, 21.492], [2.247, 7.389, 19.116], [4.939, 0.369, 19.86], [6.074, 5.514, 19.317], [2.551, 0.316, 16.0], [3.686, 9.127, 21.688], [10.295, 7.391, 19.904], [8.99, 4.136, 18.389], [8.61, 0.376, 23.499], [3.052, 9.084, 16.888], [8.87, 0.323, 18.294], [7.362, 0.803, 19.314], [3.359, 7.374, 23.5], [3.686, 2.129, 21.687], [5.4, 7.427, 19.646], [8.936, 9.128, 21.688], [6.19, 0.425, 15.681], [3.36, 3.877, 23.502], [10.236, 0.29, 19.797], [10.05, 0.378, 21.975], [6.704, 2.414, 14.946], [5.85, 2.165, 19.356], [8.095, 8.957, 18.722], [4.799, 0.378, 21.975], [6.168, 0.382, 23.449], [0.965, 5.632, 21.494], [8.936, 2.129, 21.686], [6.167, 7.381, 23.451], [1.235, 9.103, 19.479], [0.964, 9.131, 21.492], [1.807, 1.82, 14.605], [5.836, 9.839, 17.299], [7.465, 5.627, 23.078], [6.215, 9.131, 21.493], [7.947, 5.946, 18.794], [10.355, 3.936, 19.878], [8.61, 3.877, 23.5], [1.162, 2.01, 19.2], [4.24, 0.844, 15.05], [10.088, 3.536, 14.333], [0.485, 1.965, 13.341], [3.526, 2.47, 13.865], [5.184, 2.485, 17.436], [7.876, 6.534, 14.919], [10.832, 8.713, 17.648], [10.409, 5.672, 17.879], [1.151, 3.614, 9.827], [2.177, 0.307, 19.257], [8.125, 3.982, 16.531], [8.079, 0.896, 16.526], [3.429, 3.732, 17.406], [8.68, 10.121, 13.231], [8.722, 2.456, 15.371], [9.596, 4.755, 12.802], [7.321, 3.591, 19.261], [6.975, 9.938, 14.243], [9.606, 1.118, 14.244], [2.005, 2.735, 12.345], [6.03, 4.081, 15.91], [2.496, 5.518, 17.395], [9.971, 2.811, 11.903]]}, "run_times": ["melt and quench of 2 cells with the learned potential PET-MAD, 64 runs (167 atoms): 3,048 to 6,376 s each on 4 vCPUs (AMD EPYC, Intel Xeon).", "r²SCAN relaxation, 128 runs (167 atoms): 121 to 1,069 s each on 16 vCPUs (AMD EPYC, Intel Xeon).", "HSE06 single point, 2 runs (167 atoms): 649 to 962 s each on 16 vCPUs (Intel Xeon)."]}